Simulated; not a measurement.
{"series": "Wet etching by H₂O₂, as an oxidant, with 3 further water molecules: SiH₂(OH) bound to a larger piece of Si or SiGe", "what_changes": "the group that leaves", "about": "These values are gathered from the members' own records, and the series may have further members that aren't given here. A pair of members is compared in the methods that have both. The methods disagree on it if two put it in opposite orders, each by more than any stated margin, and it's otherwise too close to tell if one is within that margin. Signs are counted likewise. A percentage is null where the mean size is within the margin. Agreement between methods doesn't show that they're right.", "quantities": [{"quantity": "the free-energy barrier at 25 °C, in kJ/mol, as the largest rise from the separate reactants, their complex or an intermediate", "methods_and_checks": ["Each cluster is a free molecule, whose name gives the bond that breaks after a dash, or as atoms 1 and 2 of its SMILES, and one step's rate isn't a film's etch rate. The functionals' values are def2-TZVPD single points by PySCF 2.15.1, in SMD water unless another continuum is named, on B3LYP-D4's structures, which a learned potential proposed, and with B3LYP-D4's vibrations. Any CCSD(T) is Psi4 1.11's DLPNO, with MP2's correction to the basis limit and ωB97M-V's solvation. The separate reactants are the cluster alone, and the etchant with its waters, each at 1 mol/L but for water, which is pure. Every method's barrier is along the path whose top is the lowest found by ωB97M-V, though it may start from a minimum beside that path, and every method's highest free energy is on that same path, which needn't be the lowest by the other methods. These calculations missed their check against measurements. ωB97M-V's barriers are 13 kJ/mol (17%) off on average for molecules in water, and order 49 of 53 clearly different pairs rightly, but its differences are about as far off as the measured ones are large. Against films' etch rates it's 27 kJ/mol (30%) off for Si, Ge and their compounds, and 44 (54%) too low for metals' oxides. It orders only 24 of 35 clear pairs of films rightly, and wrongly makes nitride faster than silica in dilute HF, and Ge slower than Si in H₂O₂.", "In our oxidations by peroxides, ωB97M-V is on average 14 kJ/mol (about 12% of the barrier) above CCSD(T) at 100 highest saddles whose O–O is over 1.7 Å, by up to 49, but on average level with it at 292 shorter ones. So a barrier with a long O–O is probably too high, and its choice between two mechanisms with unlike O–O lengths is unreliable.", "The products' complex is the lowest oxidised form that was found, which may lie further steps beyond the last saddle."], "members": [{"member": "SiH₂(OH)–SiH₃", "note": "Oxidation in several steps.", "ωB97M-V": 90.0, "PBE0-D3(BJ)": 74.0, "r²SCAN-D4": 58.1, "LC-ωPBE-D3(BJ)": 109.3, "CCSD(T)": 91.3, "ωB97M-V in C-PCM": 86.1}, {"member": "SiH₂(OH)–SiH₂SiH₃", "note": "Oxidation in several steps.", "ωB97M-V": 107.3, "PBE0-D3(BJ)": 91.5, "r²SCAN-D4": 59.8, "LC-ωPBE-D3(BJ)": 127.9, "CCSD(T)": 107.4, "ωB97M-V in C-PCM": 107.9}, {"member": "SiH₂(OH)–SiH(SiH₃)₂", "note": "Oxidation in several steps.", "ωB97M-V": 90.9, "PBE0-D3(BJ)": 74.6, "r²SCAN-D4": 56.7, "LC-ωPBE-D3(BJ)": 113.2, "ωB97M-V in C-PCM": 90.8}, {"member": "SiH₂(OH)–Si(SiH₃)₃", "note": "Oxidation in several steps. Its record lists a doubt.", "ωB97M-V": 86.0, "PBE0-D3(BJ)": 69.3, "r²SCAN-D4": 56.0, "LC-ωPBE-D3(BJ)": 107.6, "ωB97M-V in C-PCM": 86.2}, {"member": "SiH₂(OH)–Si(SiH₃)₂GeH₃", "note": "Oxidation in several steps.", "ωB97M-V": 85.6, "PBE0-D3(BJ)": 72.5, "r²SCAN-D4": 61.1, "LC-ωPBE-D3(BJ)": 107.7, "ωB97M-V in C-PCM": 86.1}, {"member": "SiH₂(OH)–Si(SiH₃)(GeH₃)₂", "note": "Oxidation in several steps.", "ωB97M-V": 89.5, "PBE0-D3(BJ)": 75.9, "r²SCAN-D4": 62.1, "LC-ωPBE-D3(BJ)": 109.8, "ωB97M-V in C-PCM": 90.5}, {"member": "SiH₂(OH)–Si(GeH₃)₃", "note": "Oxidation in several steps.", "ωB97M-V": 97.7, "PBE0-D3(BJ)": 84.9, "r²SCAN-D4": 65.2, "LC-ωPBE-D3(BJ)": 121.2, "ωB97M-V in C-PCM": 93.4}, {"member": "SiH₂(OH)–Ge(SiH₃)₃", "note": "Oxidation in several steps.", "ωB97M-V": 93.6, "PBE0-D3(BJ)": 77.9, "r²SCAN-D4": 59.2, "LC-ωPBE-D3(BJ)": 117.1, "ωB97M-V in C-PCM": 91.7}, {"member": "SiH₂(OH)–Ge(GeH₃)₃", "note": "Oxidation in several steps.", "ωB97M-V": 86.9, "PBE0-D3(BJ)": 75.9, "r²SCAN-D4": 63.7, "LC-ωPBE-D3(BJ)": 105.5, "ωB97M-V in C-PCM": 97.4}], "agreement": {"margin": 4.0, "all methods": {"on_each_member's_sign": {"agree": 9, "disagree": 0}, "on_each_pair's_order": {"agree": 3, "disagree": 5, "too_close_to_tell": 28}}, "PBE0-D3(BJ) against ωB97M-V": {"on_each_member's_sign": {"agree": 9, "disagree": 0}, "on_each_pair's_order": {"agree": 18, "disagree": 0, "too_close_to_tell": 18}, "mean_difference": -14.6, "mean_absolute_difference_as_percent_of_the_mean_size": 15.8, "mean_absolute_difference_in_changes_between_members_as_percent_of_their_mean_size": 30.2}, "r²SCAN-D4 against ωB97M-V": {"on_each_member's_sign": {"agree": 9, "disagree": 0}, "on_each_pair's_order": {"agree": 5, "disagree": 3, "too_close_to_tell": 28}, "mean_difference": -31.7, "mean_absolute_difference_as_percent_of_the_mean_size": 34.5, "mean_absolute_difference_in_changes_between_members_as_percent_of_their_mean_size": 104.6}, "LC-ωPBE-D3(BJ) against ωB97M-V": {"on_each_member's_sign": {"agree": 9, "disagree": 0}, "on_each_pair's_order": {"agree": 21, "disagree": 0, "too_close_to_tell": 15}, "mean_difference": 21.3, "mean_absolute_difference_as_percent_of_the_mean_size": 23.2, "mean_absolute_difference_in_changes_between_members_as_percent_of_their_mean_size": 27.6}, "ωB97M-V in C-PCM against ωB97M-V": {"on_each_member's_sign": {"agree": 9, "disagree": 0}, "on_each_pair's_order": {"agree": 15, "disagree": 1, "too_close_to_tell": 20}, "mean_difference": 0.289, "mean_absolute_difference_as_percent_of_the_mean_size": 2.8, "mean_absolute_difference_in_changes_between_members_as_percent_of_their_mean_size": 58.2}, "CCSD(T) against ωB97M-V": {"on_each_member's_sign": {"agree": 2, "disagree": 0}, "on_each_pair's_order": {"agree": 1, "disagree": 0}, "mean_difference": 0.7, "mean_absolute_difference_as_percent_of_the_mean_size": 0.7, "mean_absolute_difference_in_changes_between_members_as_percent_of_their_mean_size": 6.9}}}, {"quantity": "the path's highest free energy above the separate reactants at 25 °C, in kJ/mol", "methods_and_checks": ["Each cluster is a free molecule, whose name gives the bond that breaks after a dash, or as atoms 1 and 2 of its SMILES, and one step's rate isn't a film's etch rate. The functionals' values are def2-TZVPD single points by PySCF 2.15.1, in SMD water unless another continuum is named, on B3LYP-D4's structures, which a learned potential proposed, and with B3LYP-D4's vibrations. Any CCSD(T) is Psi4 1.11's DLPNO, with MP2's correction to the basis limit and ωB97M-V's solvation. The separate reactants are the cluster alone, and the etchant with its waters, each at 1 mol/L but for water, which is pure. Every method's barrier is along the path whose top is the lowest found by ωB97M-V, though it may start from a minimum beside that path, and every method's highest free energy is on that same path, which needn't be the lowest by the other methods. These calculations missed their check against measurements. ωB97M-V's barriers are 13 kJ/mol (17%) off on average for molecules in water, and order 49 of 53 clearly different pairs rightly, but its differences are about as far off as the measured ones are large. Against films' etch rates it's 27 kJ/mol (30%) off for Si, Ge and their compounds, and 44 (54%) too low for metals' oxides. It orders only 24 of 35 clear pairs of films rightly, and wrongly makes nitride faster than silica in dilute HF, and Ge slower than Si in H₂O₂.", "In our oxidations by peroxides, ωB97M-V is on average 14 kJ/mol (about 12% of the barrier) above CCSD(T) at 100 highest saddles whose O–O is over 1.7 Å, by up to 49, but on average level with it at 292 shorter ones. So a barrier with a long O–O is probably too high, and its choice between two mechanisms with unlike O–O lengths is unreliable.", "The products' complex is the lowest oxidised form that was found, which may lie further steps beyond the last saddle."], "members": [{"member": "SiH₂(OH)–SiH₃", "ωB97M-V": 90.0, "PBE0-D3(BJ)": 74.0, "r²SCAN-D4": 58.1, "LC-ωPBE-D3(BJ)": 109.3, "CCSD(T)": 91.3, "ωB97M-V in C-PCM": 86.1}, {"member": "SiH₂(OH)–SiH₂SiH₃", "ωB97M-V": 107.3, "PBE0-D3(BJ)": 91.5, "r²SCAN-D4": 59.8, "LC-ωPBE-D3(BJ)": 127.9, "CCSD(T)": 107.4, "ωB97M-V in C-PCM": 107.9}, {"member": "SiH₂(OH)–SiH(SiH₃)₂", "ωB97M-V": 90.9, "PBE0-D3(BJ)": 74.6, "r²SCAN-D4": 56.7, "LC-ωPBE-D3(BJ)": 113.2, "ωB97M-V in C-PCM": 90.8}, {"member": "SiH₂(OH)–Si(SiH₃)₃", "ωB97M-V": 86.0, "PBE0-D3(BJ)": 69.3, "r²SCAN-D4": 56.0, "LC-ωPBE-D3(BJ)": 107.6, "ωB97M-V in C-PCM": 86.2}, {"member": "SiH₂(OH)–Si(SiH₃)₂GeH₃", "ωB97M-V": 85.6, "PBE0-D3(BJ)": 72.5, "r²SCAN-D4": 61.1, "LC-ωPBE-D3(BJ)": 107.7, "ωB97M-V in C-PCM": 86.1}, {"member": "SiH₂(OH)–Si(SiH₃)(GeH₃)₂", "ωB97M-V": 89.5, "PBE0-D3(BJ)": 75.9, "r²SCAN-D4": 62.1, "LC-ωPBE-D3(BJ)": 109.8, "ωB97M-V in C-PCM": 90.5}, {"member": "SiH₂(OH)–Si(GeH₃)₃", "ωB97M-V": 97.7, "PBE0-D3(BJ)": 84.9, "r²SCAN-D4": 65.2, "LC-ωPBE-D3(BJ)": 121.2, "ωB97M-V in C-PCM": 93.4}, {"member": "SiH₂(OH)–Ge(SiH₃)₃", "ωB97M-V": 93.6, "PBE0-D3(BJ)": 77.9, "r²SCAN-D4": 59.2, "LC-ωPBE-D3(BJ)": 117.1, "ωB97M-V in C-PCM": 91.7}, {"member": "SiH₂(OH)–Ge(GeH₃)₃", "ωB97M-V": 86.9, "PBE0-D3(BJ)": 75.9, "r²SCAN-D4": 63.7, "LC-ωPBE-D3(BJ)": 105.5, "ωB97M-V in C-PCM": 97.4}], "agreement": {"margin": 4.0, "all methods": {"on_each_member's_sign": {"agree": 9, "disagree": 0}, "on_each_pair's_order": {"agree": 3, "disagree": 5, "too_close_to_tell": 28}}, "PBE0-D3(BJ) against ωB97M-V": {"on_each_member's_sign": {"agree": 9, "disagree": 0}, "on_each_pair's_order": {"agree": 18, "disagree": 0, "too_close_to_tell": 18}, "mean_difference": -14.6, "mean_absolute_difference_as_percent_of_the_mean_size": 15.8, "mean_absolute_difference_in_changes_between_members_as_percent_of_their_mean_size": 30.2}, "r²SCAN-D4 against ωB97M-V": {"on_each_member's_sign": {"agree": 9, "disagree": 0}, "on_each_pair's_order": {"agree": 5, "disagree": 3, "too_close_to_tell": 28}, "mean_difference": -31.7, "mean_absolute_difference_as_percent_of_the_mean_size": 34.5, "mean_absolute_difference_in_changes_between_members_as_percent_of_their_mean_size": 104.6}, "LC-ωPBE-D3(BJ) against ωB97M-V": {"on_each_member's_sign": {"agree": 9, "disagree": 0}, "on_each_pair's_order": {"agree": 21, "disagree": 0, "too_close_to_tell": 15}, "mean_difference": 21.3, "mean_absolute_difference_as_percent_of_the_mean_size": 23.2, "mean_absolute_difference_in_changes_between_members_as_percent_of_their_mean_size": 27.6}, "ωB97M-V in C-PCM against ωB97M-V": {"on_each_member's_sign": {"agree": 9, "disagree": 0}, "on_each_pair's_order": {"agree": 15, "disagree": 1, "too_close_to_tell": 20}, "mean_difference": 0.289, "mean_absolute_difference_as_percent_of_the_mean_size": 2.8, "mean_absolute_difference_in_changes_between_members_as_percent_of_their_mean_size": 58.2}, "CCSD(T) against ωB97M-V": {"on_each_member's_sign": {"agree": 2, "disagree": 0}, "on_each_pair's_order": {"agree": 1, "disagree": 0}, "mean_difference": 0.7, "mean_absolute_difference_as_percent_of_the_mean_size": 0.7, "mean_absolute_difference_in_changes_between_members_as_percent_of_their_mean_size": 6.9}}}, {"quantity": "the free energy of the whole reaction with the neutral reagent, between separate molecules with no explicit water at 25 °C, in kJ/mol", "methods_and_checks": ["Each cluster is a free molecule, whose name gives the bond that breaks after a dash, or as atoms 1 and 2 of its SMILES, and one step's rate isn't a film's etch rate. The functionals' values are def2-TZVPD single points by PySCF 2.15.1, in SMD water unless another continuum is named, on B3LYP-D4's structures, which a learned potential proposed, and with B3LYP-D4's vibrations. Any CCSD(T) is Psi4 1.11's DLPNO, with MP2's correction to the basis limit and ωB97M-V's solvation. The separate reactants are the cluster alone, and the etchant with its waters, each at 1 mol/L but for water, which is pure.", "Against eight measured equilibria, ωB97M-V's net reactions are 28 kJ/mol (109%) too favourable for the four in which HF replaces a borate's OH, and 6 (47%) off on average for the rest."], "members": [{"member": "SiH₂(OH)–SiH₃", "ωB97M-V": -537.0, "PBE0-D3(BJ)": -510.4, "r²SCAN-D4": -525.4, "LC-ωPBE-D3(BJ)": -524.8, "CCSD(T)": -546.7, "ωB97M-V in C-PCM": -539.2}, {"member": "SiH₂(OH)–SiH₂SiH₃", "ωB97M-V": -523.4, "PBE0-D3(BJ)": -496.2, "r²SCAN-D4": -510.6, "LC-ωPBE-D3(BJ)": -511.6, "CCSD(T)": -532.3, "ωB97M-V in C-PCM": -525.7}, {"member": "SiH₂(OH)–SiH(SiH₃)₂", "ωB97M-V": -511.2, "PBE0-D3(BJ)": -484.3, "r²SCAN-D4": -498.5, "LC-ωPBE-D3(BJ)": -499.8, "CCSD(T)": -519.4, "ωB97M-V in C-PCM": -513.3}, {"member": "SiH₂(OH)–Si(SiH₃)₃", "ωB97M-V": -498.2, "PBE0-D3(BJ)": -472.3, "r²SCAN-D4": -486.6, "LC-ωPBE-D3(BJ)": -486.9, "CCSD(T)": -505.6, "ωB97M-V in C-PCM": -500.2}, {"member": "SiH₂(OH)–Si(SiH₃)₂GeH₃", "ωB97M-V": -498.9, "PBE0-D3(BJ)": -471.5, "r²SCAN-D4": -486.1, "LC-ωPBE-D3(BJ)": -487.0, "CCSD(T)": -506.7, "ωB97M-V in C-PCM": -501.4}, {"member": "SiH₂(OH)–Si(SiH₃)(GeH₃)₂", "ωB97M-V": -501.8, "PBE0-D3(BJ)": -474.4, "r²SCAN-D4": -488.9, "LC-ωPBE-D3(BJ)": -489.8, "CCSD(T)": -509.9, "ωB97M-V in C-PCM": -502.3}, {"member": "SiH₂(OH)–Si(GeH₃)₃", "ωB97M-V": -503.6, "PBE0-D3(BJ)": -476.1, "r²SCAN-D4": -490.9, "LC-ωPBE-D3(BJ)": -491.6, "CCSD(T)": -511.9, "ωB97M-V in C-PCM": -503.8}, {"member": "SiH₂(OH)–Ge(SiH₃)₃", "ωB97M-V": -432.9, "PBE0-D3(BJ)": -410.6, "r²SCAN-D4": -422.9, "LC-ωPBE-D3(BJ)": -424.0, "CCSD(T)": -437.4, "ωB97M-V in C-PCM": -432.6}, {"member": "SiH₂(OH)–Ge(GeH₃)₃", "ωB97M-V": -440.3, "PBE0-D3(BJ)": -417.8, "r²SCAN-D4": -431.0, "LC-ωPBE-D3(BJ)": -431.6, "ωB97M-V in C-PCM": -436.7}], "agreement": {"margin": 4.0, "all methods": {"on_each_member's_sign": {"agree": 9, "disagree": 0}, "on_each_pair's_order": {"agree": 30, "disagree": 0, "too_close_to_tell": 6}}, "PBE0-D3(BJ) against ωB97M-V": {"on_each_member's_sign": {"agree": 9, "disagree": 0}, "on_each_pair's_order": {"agree": 31, "disagree": 0, "too_close_to_tell": 5}, "mean_difference": 26.0, "mean_absolute_difference_as_percent_of_the_mean_size": 5.3, "mean_absolute_difference_in_changes_between_members_as_percent_of_their_mean_size": 5.6}, "r²SCAN-D4 against ωB97M-V": {"on_each_member's_sign": {"agree": 9, "disagree": 0}, "on_each_pair's_order": {"agree": 32, "disagree": 0, "too_close_to_tell": 4}, "mean_difference": 11.8, "mean_absolute_difference_as_percent_of_the_mean_size": 2.4, "mean_absolute_difference_in_changes_between_members_as_percent_of_their_mean_size": 3.8}, "LC-ωPBE-D3(BJ) against ωB97M-V": {"on_each_member's_sign": {"agree": 9, "disagree": 0}, "on_each_pair's_order": {"agree": 32, "disagree": 0, "too_close_to_tell": 4}, "mean_difference": 11.1, "mean_absolute_difference_as_percent_of_the_mean_size": 2.3, "mean_absolute_difference_in_changes_between_members_as_percent_of_their_mean_size": 3.6}, "ωB97M-V in C-PCM against ωB97M-V": {"on_each_member's_sign": {"agree": 9, "disagree": 0}, "on_each_pair's_order": {"agree": 30, "disagree": 0, "too_close_to_tell": 6}, "mean_difference": -0.878, "mean_absolute_difference_as_percent_of_the_mean_size": 0.4, "mean_absolute_difference_in_changes_between_members_as_percent_of_their_mean_size": 5.4}, "CCSD(T) against ωB97M-V": {"on_each_member's_sign": {"agree": 8, "disagree": 0}, "on_each_pair's_order": {"agree": 24, "disagree": 0, "too_close_to_tell": 4}, "mean_difference": -7.86, "mean_absolute_difference_as_percent_of_the_mean_size": 1.6, "mean_absolute_difference_in_changes_between_members_as_percent_of_their_mean_size": 5.1}}}]}